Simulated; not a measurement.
{"material": "Pm-3m YbIn(100) on I4₁md NbAs(001)", "family": "joints between two conductors", "design": {"substrate": "NbAs", "film": "YbIn", "fit": 1}, "method": "One abrupt interface between two stoichiometric slabs in vacuum, at 0 K, with the film strained to the substrate. Indices are on the axes of each space group's standard setting. Each crystal was relaxed beforehand in r²SCAN+rVV10 in VASP. The learned potential PET-MAD ranked its faces and endings, and with D3 chose the arrangement, and but for magnetic metals and some other magnets set the film's thinning and inner displacements and each slab's far face, which DFT holds as they are. On earlier builds of our DFT code (PAW, 480 eV, dipole correction), r²SCAN+rVV10 first relaxed up to 6 Å on each side of the interface, and the same atoms of each slab alone, for up to three pairs of endings. The reported pair is the one that then had the highest work of separation less the cost of its two cuts, which is the potential's less what the bare slabs gain in DFT. The (001) of NbAs is cut with its metal outermost. Wherever its bare slab's outer plane isn't yet wholly of As, the method starts that slab again with its outer bilayer slid and turned over, so that each Nb lies over an atom of As in the next bilayer, and each As over one of Nb. The film is then joined to the substrate again. PET-MAD, with D3, tries 48 placings of the two relaxed slabs as rigid bodies, and r²SCAN+rVV10 relaxes the best. That cell ends 0.10 J/m² above the first, so the first is reported. In the reported joined cell, NbAs's outer plane is still wholly of Nb. The other bare slab is the search's own, and may not be its lowest.", "check_against_measurements": {"summary": "The works were compared with published values for 30 pairs. The 6 pairs of solid elements, whose values rest on estimated surface energies, were 0.27 J/m² off (root mean square), but the 24 of a metal on a carbide, nitride or boride, mostly measured as liquid drops and then raised by 28% (the median by which the solid metals' calculated surface energies exceed their liquids' measured surface tensions), were 1.3 J/m² too high on average, and their differences hardly beat predicting none (1.15 against 1.26 J/m²). The work functions of 41 faces, nearly all of elements, were 0.31 eV off, and 0.11 eV too low on average. Works between other compounds, and the distance, are unchecked. About a fifth of the library was added after this comparison: most of its magnets, ordered alloys and semimetals, every crystal of over 24 atoms, and those with Pr, Nd or a noble gas.", "properties": {"work of separation": {"bar": "missed, with an error in a change of 1.18 J/m², against a bar of 0.45 and 1.44 for predicting no change", "least_change_taken_as_resolved": "1.45 J/m²"}, "contact potential": {"bar": "missed, with an error in a change of 0.41 eV, against a bar of 0.30 and 0.82 for predicting no change", "least_change_taken_as_resolved": "0.45 eV"}}}, "warnings": ["Nothing tests how far the two crystals would react in time, or whether this interface could be grown. Other faces, endings or oxygen contents can give very different values."], "caution": "Some of these results are doubtful; see the notes after them.", "substrate": {"formula": "NbAs", "space_group": "I4_1md", "lattice_lengths_A": [3.454, 3.454, 11.718], "face": "(001)", "cells_in_the_ending": 1, "outer_planes_before_relaxing": "Nb, As at 1.0 Å, Nb at 2.9 Å", "on_the_relaxed_bare_face": "each element's outermost atom lies at a depth of 0.0 Å for As and 1.0 Å for Nb", "bare_work_function_eV": 4.43}, "film": {"formula": "YbIn", "space_group": "Pm-3m", "lattice_lengths_A": [3.741, 3.741, 3.741], "face": "(100)", "cells_in_the_ending": 1, "outer_planes_before_relaxing": "In, Yb at 1.9 Å", "on_the_relaxed_bare_face": "each element's outermost atom lies at a depth of 0.0 Å for In and 1.4 Å for Yb", "note": "The lattice lengths are the unstrained crystal's, and the bare levels the strained film's.", "bare_work_function_eV": 4.2}, "fit": "4 cells of YbIn(100) on 5 of NbAs(001), with [001] along [2-10], in 59.6 Å² and 72 atoms; the film is strained by +3.2% and +3.2% in the plane and −4.0% along its normal", "values": {"work_of_separation_J_per_m2": 1.07, "shortest_distance_across_A": null, "contact_potential_eV": -0.23}, "standard_errors": {}, "definitions": {"work_of_separation_J_per_m2": "The energy to part the interface into two relaxed slabs, with the film still strained.", "shortest_distance_across_A": "The shortest distance between an atom of the substrate and one of the film.", "contact_potential_eV": "The film's work function less the substrate's, on the bare faces that join."}, "search": ["the learned potential PET-MAD, with D3's dispersion, relaxed 32 placings of 2 pairs of endings, and has a work of separation of 2.96 J/m² for this one, against its own bare slabs", "NbAs ends, before relaxing and in one cell of its face, in Nb, As at 1.0 Å, Nb at 2.9 Å", "YbIn ends, before relaxing and in one cell of its face, in In, Yb at 1.9 Å", "the potential has no spin, and was given Ca in place of Yb"], "other_endings": ["ranked 0.63 J/m² behind, before the first pair was started again, was the pair with YbIn ending in Yb, In at 1.9 Å", "only the first pair of endings was started again, so the others' values aren't given"], "bonding": null, "structure": {"cell_A": [[3.454, 6.907, 0.0], [-6.907, 3.454, 0.0], [0.0, 0.0, 38.4]], "symbols": "As Nb As Nb As Nb As Nb As Nb As Nb As Nb As Nb As Nb As Nb As Nb As Nb As Nb As Nb As Nb As Nb As Nb As Nb As Nb As Nb Yb In Yb In Yb In Yb In Yb In Yb In Yb In Yb In Yb In Yb In Yb In Yb In Yb In Yb In Yb In Yb In", "substrate_atoms": 40, "positions_from_the_learned_potential_A": [[-1.73, 5.17, 6.94], [-3.45, 3.45, 7.86], [-3.45, 5.17, 9.86], [-1.73, 3.45, 10.83], [-3.46, 3.44, 12.78], [-1.75, 5.17, 13.74], [-1.84, 6.86, 15.67], [-0.0, 5.18, 16.53], [-1.73, 8.63, 6.94], [-3.45, 6.9, 7.86], [-3.45, 8.63, 9.86], [-1.73, 6.9, 10.83], [-3.45, 6.91, 12.77], [-1.73, 8.63, 13.74], [-5.18, 3.45, 15.68], [-0.01, 8.51, 16.45], [-5.18, 5.17, 6.94], [-3.45, 10.35, 7.86], [0.0, 1.72, 9.86], [-5.18, 3.45, 10.83], [0.0, 0.01, 12.78], [-5.18, 5.18, 13.74], [-5.07, 6.95, 15.66], [-3.54, 5.13, 16.76], [1.72, 5.17, 6.94], [0.0, 3.45, 7.86], [0.0, 5.17, 9.86], [-5.18, 6.9, 10.83], [0.0, 3.46, 12.8], [1.75, 5.19, 13.74], [1.81, 6.87, 15.73], [-3.37, 8.69, 16.76], [-1.73, 1.72, 6.94], [0.0, 6.9, 7.86], [0.0, 8.63, 9.86], [1.73, 6.9, 10.83], [-0.0, 6.9, 12.8], [-1.73, 1.73, 13.77], [-1.81, 3.49, 15.74], [0.01, 1.85, 16.45], [-2.6, 8.63, 31.46], [-3.46, 2.58, 29.69], [-2.59, 8.62, 27.75], [-3.46, 2.58, 25.87], [-2.59, 8.63, 24.07], [-3.26, 2.21, 21.9], [-2.88, 8.6, 20.72], [-4.04, 2.66, 18.9], [-4.32, 5.17, 31.46], [-1.73, 6.04, 29.69], [-4.32, 5.17, 27.75], [-1.73, 6.04, 25.87], [-4.32, 5.17, 24.07], [-1.23, 6.13, 21.85], [-4.06, 5.21, 20.71], [-1.72, 6.59, 18.56], [0.86, 6.9, 31.46], [-0.0, 0.86, 29.69], [0.86, 6.9, 27.75], [-0.0, 0.86, 25.87], [0.86, 6.9, 24.07], [-0.22, 1.23, 21.89], [1.18, 6.81, 19.43], [-6.34, 4.24, 18.9], [-0.87, 3.45, 31.46], [1.72, 4.31, 29.69], [-0.87, 3.44, 27.75], [1.72, 4.31, 25.87], [-0.87, 3.45, 24.07], [1.2, 4.23, 21.84], [-1.2, 3.54, 19.41], [1.71, 3.77, 18.55]], "relaxed_positions_A": [[-1.73, 5.17, 6.94], [-3.45, 3.45, 7.86], [-3.45, 5.17, 9.86], [-1.73, 3.45, 10.83], [-3.45, 3.44, 12.79], [-1.74, 5.16, 13.75], [-1.81, 6.87, 15.69], [0.0, 5.18, 16.6], [-1.73, 8.63, 6.94], [-3.45, 6.9, 7.86], [-3.45, 8.63, 9.86], [-1.73, 6.9, 10.83], [-3.45, 6.9, 12.77], [-1.73, 8.64, 13.75], [-5.18, 3.45, 15.74], [0.0, 8.52, 16.53], [-5.18, 5.17, 6.94], [-3.45, 10.35, 7.86], [0.0, 1.72, 9.86], [-5.18, 3.45, 10.83], [0.0, 0.01, 12.79], [-5.17, 5.17, 13.75], [-5.1, 6.94, 15.68], [-3.52, 5.15, 16.75], [1.72, 5.17, 6.94], [0.0, 3.45, 7.86], [0.0, 5.17, 9.86], [-5.18, 6.9, 10.83], [0.0, 3.45, 12.8], [1.74, 5.19, 13.75], [1.8, 6.88, 15.77], [-3.38, 8.66, 16.75], [-1.73, 1.72, 6.94], [0.0, 6.9, 7.86], [0.0, 8.63, 9.86], [1.73, 6.9, 10.83], [-0.0, 6.9, 12.8], [-1.73, 1.72, 13.77], [-1.79, 3.48, 15.78], [0.0, 1.83, 16.53], [-2.6, 8.63, 31.49], [-3.46, 2.58, 29.72], [-2.6, 8.63, 27.78], [-3.46, 2.58, 25.89], [-2.6, 8.63, 24.1], [-3.29, 2.35, 22.01], [-2.87, 8.56, 20.73], [-4.07, 2.64, 18.98], [-4.33, 5.17, 31.49], [-1.74, 6.04, 29.72], [-4.33, 5.17, 27.78], [-1.74, 6.04, 25.89], [-4.33, 5.17, 24.1], [-1.32, 6.05, 21.98], [-4.05, 5.25, 20.73], [-1.74, 6.57, 18.6], [0.85, 6.9, 31.49], [-0.01, 0.86, 29.72], [0.85, 6.9, 27.78], [-0.01, 0.86, 25.89], [0.85, 6.9, 24.1], [-0.18, 1.1, 22.01], [1.19, 6.85, 19.36], [-6.32, 4.26, 18.98], [-0.88, 3.45, 31.49], [1.72, 4.31, 29.72], [-0.87, 3.45, 27.78], [1.72, 4.31, 25.89], [-0.87, 3.45, 24.1], [1.3, 4.3, 21.97], [-1.21, 3.5, 19.33], [1.73, 3.78, 18.6]], "largest_force_eV_per_A": 0.049}, "notes_on_the_results": {"warnings": ["The joined cell has rearranged, moving an atom of Yb in YbIn by 1.2 Å, and another search could end elsewhere.", "Alone, the slab of NbAs has rearranged, moving an atom of Nb by 2.1 Å. Its bare levels are that slab's, and the work is measured against it.", "The new slab is one more start, and not a search of the face's reconstructions, and the second joined cell is one more placing. A lower joined cell would have a higher work, and could have another line-up and dipole. The comparison with measurements had each search's own bare slabs and joined cell, so it doesn't test a work that is found this way.", "The pairs of endings were ranked before this one was started again, and another could come first if it were too. The standard errors don't allow for that.", "The two joined cells are within 0.15 J/m² of each other, so either may form."], "why_null": "Values of shortest_distance_across_A and bonding that aren't known to be sound are left out."}, "run_times": ["structure search with the learned potential PET-MAD and D3 (72 atoms): 105 s on 16 vCPUs (Intel Xeon).", "r²SCAN+rVV10 relaxation of a slab in our DFT code, 4 runs (32 to 72 atoms): 83 to 1,820 s each on 16 vCPUs (AMD EPYC, Intel Xeon).", "r²SCAN+rVV10 single point of a slab in our DFT code, 4 runs (32 to 72 atoms): 101 to 1,289 s each on 16 vCPUs (AMD EPYC, Intel Xeon).", "r²SCAN+rVV10 relaxation of a slab in our DFT code (40 atoms): 41 s on 16 vCPUs (AMD EPYC).", "r²SCAN+rVV10 single point of a slab in our DFT code (40 atoms): 44 s on 16 vCPUs (Intel Xeon).", "r²SCAN+rVV10 single point of a slab in our DFT code, 2 runs (72 atoms): 98 to 123 s each on 16 vCPUs (AMD EPYC).", "r²SCAN+rVV10 single point of a slab in our DFT code, 3 runs (32 to 40 atoms): 52 to 107 s each on 8 vCPUs (AMD EPYC, Intel Xeon).", "r²SCAN+rVV10 relaxation of a slab in our DFT code, 2 runs (40 to 72 atoms): 95 to 272 s each on 8 vCPUs (AMD EPYC, Intel Xeon).", "search of a film's placings with the learned potential PET-MAD and D3 (72 atoms): 55 s on 16 vCPUs (AMD EPYC)."]}